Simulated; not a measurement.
{"formula": "PuPdPt2", "space_group": "P4/mmm", "property": "orbital make-up of the electronic states", "method": {"name": "r²SCAN, with Löwdin's projections of the states", "program": "our DFT code", "known_error": "In our tests on 61 crystals, our DFT code and VASP agreed within 0.05 eV on a centre and 1 point on a share nine times in ten, but another choice of orbitals often changes a share by 10 to 60% of itself, and typically moves a centre by 0.1 eV, or by 0.3 for an early metal's d and 0.7 for a metal's p."}, "notes": ["Our DFT code projects the states on free atoms' orbitals, made orthogonal by Löwdin's method, and our own script averages over energy, so counts and shares are approximate.", "A shell's centre is the mean energy of the middle 80% of its filled states, over all its element's atoms, and its marks are the means around their 10% and 90% points. Its count includes its share of the bonds, so a formally empty shell has one too.", "Energies are from the Fermi level, and states are counted down to −12 eV, or −17 for Pu 6d. A shell may have gaps between its marks, so its centre is a mean and needn't be a level. Weight in a distant band can pull a mark far out, and the centre too.", "In reality the 5f states of Pu are much changed by spin–orbit coupling and by correlation, which are left out, so their figures are only a rough guide.", "Densities of states are of both spins, and are converged to about 5%, except beside narrow peaks and in dips. Those at the Fermi level are averaged over about 0.1 eV, so beside a steep edge they take in its tail.", "The rest of the states lies in shells that aren't named, such as most elements' outer s, or in no orbital, as between the atoms. Most metals' empty p shells aren't projected on, so their neighbours' counts and shares take in part of that weight.", "The d shell of Pu is wide enough to take in part of the neighbours' states, so its weight in the filled states and at the Fermi level can be too high.", "These states are calculated without spin–orbit coupling, which would split Pt 5d.", "The remaining notes are on the crystal's structure and ground state.", "A partly filled 5f shell has several states in r²SCAN, and a calculation can end in one that is up to 0.1 eV per atom above the lowest, with another gap and another ranking of the magnetic orders. In our tests, r²SCAN's volumes for metals with moments on plutonium ran from 6% too small to 10% too large.", "The ground state's moments on plutonium are the spins alone, without the orbital moments that spin–orbit coupling brings. The real moments on plutonium, and their order, may be quite different, and in many such metals they vanish.", "DFT can miss strong correlation in the 5f bands of plutonium, so the real states at the Fermi level may be quite different.", "r²SCAN can give a metal moments that are too large, or that the real one lacks, and can choose the wrong order."], "caution": "The crystal's structure or ground state is in some doubt; see the notes after the results.", "structure": {"cell": {"a": 4.128, "c": 4.143}, "sites": [["Pu", "1a", 0, 0, 0], ["Pd", "1c", 0.5, 0.5, 0], ["Pt", "2e", 0, 0.5, 0.5]], "relaxed_in": "r²SCAN", "starting_structure": "a calculated one from the Alexandria database"}, "values": {"filled_shells": {"Pu 6d": {"electrons_per_atom": 2.7, "centre_eV": -3.78, "lower_mark_eV": -5.8, "upper_mark_eV": -1.0}, "Pu 5f": {"electrons_per_atom": 5.1, "centre_eV": -1.75, "lower_mark_eV": -3.5, "upper_mark_eV": -0.7}, "Pd 4d": {"electrons_per_atom": 9.2, "centre_eV": -3.16, "lower_mark_eV": -5.0, "upper_mark_eV": -1.4}, "Pt 5d": {"electrons_per_atom": 8.9, "centre_eV": -3.33, "lower_mark_eV": -5.1, "upper_mark_eV": -1.3}}, "states_at_the_fermi_level_per_eV_per_atom": 0.65, "mean_states_per_eV_per_atom_in_ranges_from_the_fermi_level": {"−1.5 to 0 eV": 1.05, "−0.3 to 0 eV": 0.49, "0 to 0.3 eV": 1.36, "0 to 1.5 eV": 0.69}, "shares_at_the_fermi_level_percent": {"Pu 5f": 71, "Pt 5d": 13, "Pu 6d": 6, "Pd 4d": 3, "the rest": 7}, "states_at_the_fermi_level_per_eV_per_atom_of_its_element": {"Pu 6d": 0.14, "Pu 5f": 1.85, "Pd 4d": 0.079, "Pt 5d": 0.17}}, "ground_state": {"method": "r²SCAN", "program": "our DFT code", "energy_above_hull_meV_per_atom": 0, "magnetic_order": "antiferromagnetic"}, "notes_on_the_results": {"notes": ["Within 1.5 eV of the Fermi level the density of states, per eV and atom and averaged over about 0.1 eV, is highest (2.25) at the lower end of that range. Within 1.5 eV of the Fermi level it is lowest (0.096) at +0.80 eV.", "The remaining notes are on the crystal's structure and ground state.", "In its magnetic order, a distortion strains the crystal by up to 0.2%, which is averaged out in the structure that is given."]}, "run_times": {"this_property": ["Our DFT code, r²SCAN single point with density of states (8 atoms, 405 k-points, 2,048-point k-mesh for the density of states, spin-polarised): 70 s on 16 vCPUs (Intel Xeon)."]}}